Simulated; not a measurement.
{"formula": "YSb", "space_group": "Fm-3m", "property": "the elastic constants, and the bulk, shear and Young's moduli", "method": {"name": "small strains, starting from the crystal as relaxed in r²SCAN+rVV10", "program": "our DFT code", "run_in": "r²SCAN+rVV10", "as_run": ["Our DFT code strained the relaxed crystal, in r²SCAN+rVV10."], "in_general": "The cell is strained slightly along each independent direction, its atoms are relaxed, and the elastic constants are read from the stresses, in the ground state's own method and magnetic order. The moduli are Hill's means for a dense polycrystal at 0 K. They say how a perfect crystal gives at first, and nothing of when it yields or breaks. Our DFT code, VASP or ABINIT gives the forces and stresses, and our own scripts fit the constants to them. Outside our DFT code they also relax the atoms, and they correct VASP's stress for its cutoff."}, "notes": ["Our DFT code strained the relaxed crystal, in r²SCAN+rVV10."], "values": {"bulk_modulus_in_GPa": 66, "shear_modulus_in_GPa": 41, "Young's_modulus_in_GPa": 102}, "structure": {"cell": {"a": 6.184}, "sites": [["Y", "4a", 0, 0, 0], ["Sb", "4b", 0.5, 0.5, 0.5]], "relaxed_in": "r²SCAN+rVV10", "starting_structure": "a measured one from the Crystallography Open Database"}, "notes_on_the_results": {"notes": ["Elastic constants in GPa (atoms relaxed under strains of about 2%): C₁₁ = 160, C₁₂ = 18.7, C₄₄ = 28.3.", "A polycrystal, by Hill's mean: bulk modulus 65.9 GPa, shear modulus 41.3 GPa, Young's modulus 102 GPa, Poisson's ratio 0.24."]}, "run_times": {"this_calculation": ["Our DFT code, r²SCAN+rVV10 relaxation in a fixed cell for the elastic constants, 2 runs (2 atoms, 19×19×19 k-mesh, 1 step): 9 to 12 s each on 16 vCPUs."]}}